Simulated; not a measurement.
{"formula": "GeO2", "crystal": "rutile GeO2", "space_group": "P4_2/mnm", "property": "how much a point defect lowers the lattice thermal conductivity", "of": {"defect": "C on O's site", "site": "4f (0.3057, 0.3057, 0)", "charge": -1, "unpaired_electrons": 1, "guest's_distance_from_that_site_in_r²SCAN_Å": 0.03, "masses_amu": {"C": 12.0, "O": 16.0}, "1e20_per_cm3_as_percent_of_the_atoms": 0.094}, "series": ["Defects on O's site in rutile GeO2, at a charge of −1, as scatterers of heat", "C on O's site in rutile GeO2, at each charge, as a scatterer of heat", "C on O's site in different crystals, at a charge of −1, as a scatterer of heat"], "method": {"programs": "VASP 6.6.1 for the forces, phono3py 4.13 for three-phonon scattering and the Boltzmann equation, FourPhonon 1.3 for four-phonon scattering, and our own scripts for the sum over the three lowest branches, isotope scattering (by Tamura's formula), relaxations, force constants and T-matrix", "steps": ["The defect's spin and starting structure were taken from a separate search of ours in VASP, among several structures.", "It was relaxed in r²SCAN in supercells of 72 and 192 sites, and from r²SCAN's structure in HSE06 and in PBEsol in 72, each at that method's own lattice constants, in a uniform background charge, with its spin held. Its distances and stretching constants are given for the large supercell in r²SCAN, and for the small one in the other two. ", "In each of those, force constants were calculated for the guest and its first neighbours, and for any far-moved or spin-bearing atoms and their neighbours, by moves of ±0.02 Å, with symmetry used for equivalent atoms. In r²SCAN's small supercell that was done for the nearest 17 atoms, out to about the second neighbours, and every method takes the outer ones' part from there. HSE06 and PBEsol take the change from the small supercell to the large one from r²SCAN. Further out, to about 8 Å, the change in the force constants comes from the defect's strain and the pure crystal's third-order constants.", "Each phonon's rate of scattering is the T-matrix's, which holds to all orders for one defect in an endless crystal (after Mingo and others, 2010). It's averaged over the defect's orientations, multiplied by the concentration, and added to the phonon's other rates. A rate that is given for a frequency is a weighted mean over the phonons within about 12% of it, each scaled to it as the fourth power (or within about 20% and as the square, for the pure crystal's). So near a sharp resonance it can be far from the rate at that very frequency. Mass and bonds interfere, so their separate parts don't add up to the whole. A resonance here is a frequency at which one scattering channel's phase shift rises through an odd multiple of π/2, where that channel scatters as strongly as it can. It may be sharp or very broad, and is counted only if the shift goes on by at least 0.1π before it falls back. The shifts are found with the crystal's spectrum smoothed over about 0.2% of its highest frequency, so a resonance that needs a sharper feature of that spectrum, such as a flat band's edge, isn't counted. In 200 tests on coarser grids of frequencies and wavevectors, 96% gave the same result within 3%. In the others the lowest resonance moved by up to 60%, or was found on only one grid.", "The pure crystal was relaxed in each method, at 0 K and with no thermal expansion. HSE06's was relaxed in r²SCAN with the hybrid's change in the forces and stress added, as found in a supercell of 72 atoms.", "Its harmonic force constants come from moving each atom by ±0.02 Å, in r²SCAN in a supercell of 192 atoms. HSE06's and PBEsol's are those, plus the method's own difference from r²SCAN in 72 atoms. Each supercell has one k-point, away from Γ, and a cutoff of 420 eV. The host's Ge has its d shell in the PAW core. The dipoles' long-range part has VASP's Born charges in PBEsol, and the electronic permittivity in r²SCAN from our DFT code. It's multiplied by 1.07 in HSE06 and 0.89 in PBEsol, as fitted to their distant force constants.", "Its third- and fourth-order constants were fitted to the forces in small, randomly shaken supercells, in r²SCAN and in PBEsol. HSE06 has no fit of its own. It takes r²SCAN's, with the third order multiplied by 0.98, the ratio of the two methods' cubic forces in one shaken supercell.", "The conductivity is the lattice's alone, with three-phonon, four-phonon and natural isotope scattering, and is a mean over directions unless one is named. Relaxation times were summed over a mesh of 5,625 wavevectors, except in the three lowest branches, which our own script summed over 6,000 distinct ones that crowd towards Γ. There the three- and four-phonon rates are interpolated, with the three-phonon ones near Γ calculated on meshes two and four times as fine. For longer waves than were calculated, both are taken to fall as the square of the frequency. What the full solution of the Boltzmann equation adds to the relaxation times' result was taken from a mesh of 1,053 wavevectors, and the tunnelling between branches was added."], "known_error": "This method missed our pass mark against measurements at 300 K. For 11 impurities that give few free carriers, r²SCAN's added thermal resistivity is typically off by a factor of 1.6, either way, where the mark was 1.5. The worst three are off by 2.5 to 3, and the conductivity itself typically by 22%. Of 21 pairs of their samples that differ clearly, 15 are in the right order. A twelfth impurity gave no result. No oxide is in that check. It's much worse for dopants that give free carriers. For five in Si, 3C-SiC and GaN, the measured added resistivity is typically four times r²SCAN's, and can be far more, probably because the carriers' own scattering is left out. So these values aren't those of a crystal with that many free carriers. The change in the force constants is cut off beyond the nearest atoms, in every method alike. Against r²SCAN's own forces for a frozen sound wave, on ten dopants, that put the bonds' part of the scattering off by about 10% in the middle of the acoustic band, and by a typical factor of 1.5 (2.7 at worst) at the lowest frequencies tested, either way. Against published calculations of 12 defects, r²SCAN's added resistivity is within 40% for nine. For three shallow dopants it's about two to four times smaller than theirs, which we haven't explained."}, "results": {"r²SCAN": {"mean_conductivity_at_300_K_without_free_carriers_W_per_m_K": {"pure": 53.2, "1e17 per cm³": 53.2, "1e18 per cm³": 53.2, "1e19 per cm³": 52.7, "1e20 per cm³": 48.6, "1e21 per cm³": 33.0}, "defects_per_cm3_that_lower_it_by": {"a tenth": 1.2e+20, "half": "over 1e21"}, "with_1e20_defects_per_cm3": {"fall_at_300_K_percent": 8.7, "added_thermal_resistivity_at_300_K_m_K_per_kW": 1.8, "conductivity_at_300_K_with_part_of_the_scattering_W_per_m_K": {"the change of mass alone": 53.0, "the change of the bonds alone": 48.6}, "other_conductivities_W_per_m_K": {"across c, at 300 K": {"pure": 44.8, "with_defects": 41.2}, "along c, at 300 K": {"pure": 69.9, "with_defects": 63.5}, "at 200 K": {"pure": 94.8, "with_defects": 81.7}, "at 400 K": {"pure": 36.8, "with_defects": 34.6}, "at 600 K": {"pure": 22.9, "with_defects": 22.0}, "with boundaries that limit free paths to 20 nm, at 300 K": {"pure": 15.3, "with_defects": 14.3}, "with boundaries that limit free paths to 100 nm, at 300 K": {"pure": 28.5, "with_defects": 25.7}, "with boundaries that limit free paths to 1000 nm, at 300 K": {"pure": 43.2, "with_defects": 39.0}}, "below_which_half_of_the_heat_is_carried_by_relaxation_times_at_300_K": {"frequency_THz": {"pure": 4.1}, "free_path_nm": {"pure": 68}}, "mean_scattering_rates_of_phonons_at_300_K_per_ns": {"1.5 THz": {"by_the_defects": 0.091, "by_their_mass_alone": 0.00045, "by_their_bonds_alone": 0.092, "in_the_pure_crystal": 12}, "2 THz": {"by_the_defects": 0.27, "by_their_mass_alone": 0.0014, "by_their_bonds_alone": 0.27, "in_the_pure_crystal": 22}, "3 THz": {"by_the_defects": 1.5, "by_their_mass_alone": 0.0062, "by_their_bonds_alone": 1.5, "in_the_pure_crystal": 47}, "4 THz": {"by_the_defects": 10, "by_their_mass_alone": 0.017, "by_their_bonds_alone": 10, "in_the_pure_crystal": 77}, "6 THz": {"by_the_defects": 50, "by_their_mass_alone": 0.12, "by_their_bonds_alone": 50, "in_the_pure_crystal": 200}, "8 THz": {"by_the_defects": 32, "by_their_mass_alone": 0.78, "by_their_bonds_alone": 33, "in_the_pure_crystal": 260}}}, "lowest_resonance": {"frequency_THz": 6.2}, "the_guest's_neighbours": [{"to": "3 Ge", "distance_Å": 1.89, "stretching_constant_eV_per_Å2": 17.6}], "O's_neighbours_in_the_pure_crystal": [{"to": "2 Ge", "distance_Å": 1.89, "stretching_constant_eV_per_Å2": 8.7}, {"to": "1 Ge", "distance_Å": 1.91, "stretching_constant_eV_per_Å2": 6.1}], "principal_stiffnesses_against_moving_that_atom_alone_eV_per_Å2": {"C": [7.9, 29.1, 44.1], "O in the pure crystal": [7.6, 22.4, 30.5]}}, "HSE06": {"mean_conductivity_at_300_K_without_free_carriers_W_per_m_K": {"pure": 51.7, "1e17 per cm³": 51.7, "1e18 per cm³": 51.6, "1e19 per cm³": 51.2, "1e20 per cm³": 47.4, "1e21 per cm³": 32.5}, "defects_per_cm3_that_lower_it_by": {"a tenth": 1.3e+20, "half": "over 1e21"}, "with_1e20_defects_per_cm3": {"fall_at_300_K_percent": 8.2, "added_thermal_resistivity_at_300_K_m_K_per_kW": 1.7, "conductivity_at_300_K_with_part_of_the_scattering_W_per_m_K": {"the change of mass alone": 51.4, "the change of the bonds alone": 47.4}, "other_conductivities_W_per_m_K": {"across c, at 300 K": {"pure": 43.1, "with_defects": 39.8}, "along c, at 300 K": {"pure": 68.7, "with_defects": 62.5}, "at 200 K": {"pure": 91.6, "with_defects": 79.4}, "at 400 K": {"pure": 35.8, "with_defects": 33.7}, "at 600 K": {"pure": 22.4, "with_defects": 21.6}, "with boundaries that limit free paths to 20 nm, at 300 K": {"pure": 15.3, "with_defects": 14.2}, "with boundaries that limit free paths to 100 nm, at 300 K": {"pure": 27.9, "with_defects": 25.3}, "with boundaries that limit free paths to 1000 nm, at 300 K": {"pure": 42.1, "with_defects": 38.2}}, "below_which_half_of_the_heat_is_carried_by_relaxation_times_at_300_K": {"frequency_THz": {"pure": 4.1}, "free_path_nm": {"pure": 66}}, "mean_scattering_rates_of_phonons_at_300_K_per_ns": {"1.5 THz": {"by_the_defects": 0.083, "by_their_mass_alone": 0.00044, "by_their_bonds_alone": 0.084, "in_the_pure_crystal": 13}, "2 THz": {"by_the_defects": 0.25, "by_their_mass_alone": 0.0013, "by_their_bonds_alone": 0.26, "in_the_pure_crystal": 22}, "3 THz": {"by_the_defects": 1.5, "by_their_mass_alone": 0.0061, "by_their_bonds_alone": 1.5, "in_the_pure_crystal": 49}, "4 THz": {"by_the_defects": 10, "by_their_mass_alone": 0.017, "by_their_bonds_alone": 11, "in_the_pure_crystal": 82}, "6 THz": {"by_the_defects": 52, "by_their_mass_alone": 0.097, "by_their_bonds_alone": 52, "in_the_pure_crystal": 220}, "8 THz": {"by_the_defects": 33, "by_their_mass_alone": 0.72, "by_their_bonds_alone": 34, "in_the_pure_crystal": 270}}}, "lowest_resonance": {"frequency_THz": 6.2}, "the_guest's_neighbours": [{"to": "3 Ge", "distance_Å": 1.88, "stretching_constant_eV_per_Å2": 17.8}], "O's_neighbours_in_the_pure_crystal": [{"to": "2 Ge", "distance_Å": 1.88, "stretching_constant_eV_per_Å2": 8.5}, {"to": "1 Ge", "distance_Å": 1.91, "stretching_constant_eV_per_Å2": 5.4}], "principal_stiffnesses_against_moving_that_atom_alone_eV_per_Å2": {"C": [8.0, 29.7, 44.7], "O in the pure crystal": [7.9, 22.5, 30.4]}}, "PBEsol": {"mean_conductivity_at_300_K_without_free_carriers_W_per_m_K": {"pure": 44.9, "1e17 per cm³": 44.9, "1e18 per cm³": 44.8, "1e19 per cm³": 44.4, "1e20 per cm³": 40.9, "1e21 per cm³": 27.6}, "defects_per_cm3_that_lower_it_by": {"a tenth": 1.2e+20, "half": "over 1e21"}, "with_1e20_defects_per_cm3": {"fall_at_300_K_percent": 8.8, "added_thermal_resistivity_at_300_K_m_K_per_kW": 2.1, "conductivity_at_300_K_with_part_of_the_scattering_W_per_m_K": {"the change of mass alone": 44.7, "the change of the bonds alone": 40.9}, "other_conductivities_W_per_m_K": {"across c, at 300 K": {"pure": 37.7, "with_defects": 34.5}, "along c, at 300 K": {"pure": 59.1, "with_defects": 53.7}, "at 200 K": {"pure": 78.8, "with_defects": 67.7}, "at 400 K": {"pure": 31.2, "with_defects": 29.3}, "at 600 K": {"pure": 19.5, "with_defects": 18.7}, "with boundaries that limit free paths to 20 nm, at 300 K": {"pure": 13.9, "with_defects": 12.9}, "with boundaries that limit free paths to 100 nm, at 300 K": {"pure": 25.1, "with_defects": 22.7}, "with boundaries that limit free paths to 1000 nm, at 300 K": {"pure": 37.1, "with_defects": 33.4}}, "below_which_half_of_the_heat_is_carried_by_relaxation_times_at_300_K": {"frequency_THz": {"pure": 4.0}, "free_path_nm": {"pure": 59}}, "mean_scattering_rates_of_phonons_at_300_K_per_ns": {"1.5 THz": {"by_the_defects": 0.13, "by_their_mass_alone": 0.00056, "by_their_bonds_alone": 0.13, "in_the_pure_crystal": 17}, "2 THz": {"by_the_defects": 0.36, "by_their_mass_alone": 0.0017, "by_their_bonds_alone": 0.37, "in_the_pure_crystal": 29}, "3 THz": {"by_the_defects": 2.2, "by_their_mass_alone": 0.0076, "by_their_bonds_alone": 2.2, "in_the_pure_crystal": 55}, "4 THz": {"by_the_defects": 17, "by_their_mass_alone": 0.02, "by_their_bonds_alone": 17, "in_the_pure_crystal": 94}, "6 THz": {"by_the_defects": 44, "by_their_mass_alone": 0.28, "by_their_bonds_alone": 45, "in_the_pure_crystal": 220}, "8 THz": {"by_the_defects": 37, "by_their_mass_alone": 1.3, "by_their_bonds_alone": 39, "in_the_pure_crystal": 240}}}, "lowest_resonance": {"frequency_THz": 5.8}, "the_guest's_neighbours": [{"to": "3 Ge", "distance_Å": 1.9, "stretching_constant_eV_per_Å2": 16.5}, {"to": "1 O", "distance_Å": 2.55, "stretching_constant_eV_per_Å2": 5.4}], "O's_neighbours_in_the_pure_crystal": [{"to": "2 Ge", "distance_Å": 1.9, "stretching_constant_eV_per_Å2": 8.0}, {"to": "1 Ge", "distance_Å": 1.93, "stretching_constant_eV_per_Å2": 5.4}, {"to": "1 O", "distance_Å": 2.44, "stretching_constant_eV_per_Å2": 6.6}], "principal_stiffnesses_against_moving_that_atom_alone_eV_per_Å2": {"C": [6.3, 26.6, 40.3], "O in the pure crystal": [6.3, 20.3, 27.6]}}}, "agreement": "At 300 K, 1e20 of these defects per cm³ lower the mean conductivity by 8.7% in r²SCAN, 8.2% in HSE06 and 8.8% in PBEsol. So the methods roughly agree on the added resistivity, whose largest value is 1.23 times the smallest. Beside that of the O that it replaces, the guest's mean stiffness is 34% higher in r²SCAN, 35% higher in HSE06 and 35% higher in PBEsol. In every method the change of the bonds alone scatters more than that of mass. The lowest resonance is at 6.2 THz in r²SCAN, 6.2 THz in HSE06 and 5.8 THz in PBEsol.", "structure": {"host": {"cell_in_Å": {"r²SCAN": {"a": 4.421, "c": 2.888}, "HSE06": {"a": 4.417, "c": 2.879}, "PBEsol": {"a": 4.449, "c": 2.909}}, "sites_in_r²SCAN": [["Ge", "2a", 0.0, 0.0, 0.0], ["O", "4f", 0.3057, 0.3057, 0.0]], "starting_structure": "a measured one from the Crystallography Open Database"}, "the_guest's_place_in_r²SCAN_as_fractions_of_the_cell": [0.301, 0.301, 0.0], "nearby_atoms_in_r²SCAN_in_Å_from_the_guest_with_x_along_a_and_y_in_the_plane_of_a_and_b": [["C", 0.0, 0.0, 0.0], ["Ge", -1.33, -1.33, 0.0], ["Ge", 0.87, 0.87, 1.44], ["Ge", 0.87, 0.87, -1.43], ["O", 1.79, 1.79, 0.0], ["O", -0.47, 2.28, 1.46], ["O", 2.28, -0.47, 1.46], ["O", -0.51, -2.26, 1.49], ["O", -2.26, -0.51, 1.49], ["O", -0.51, -2.26, -1.49], ["O", -0.47, 2.28, -1.46], ["O", 2.28, -0.47, -1.46], ["O", -2.26, -0.51, -1.49], ["O", 0.01, 0.01, 2.94], ["O", 0.01, 0.01, -2.94], ["O", 1.72, -2.67, 0.0], ["O", -2.67, 1.72, 0.0]]}, "notes": {"on all the methods": ["These values are for this defect alone, spread at random, with no clusters or precipitates. The higher concentrations may be far more than the crystal can dissolve.", "A charged defect comes with free carriers or with other defects that balance its charge, and their own scattering is left out, as is any heat that carriers conduct. For a shallow dopant, the free carriers can scatter more than the dopant does.", "The charge's pull on the ions is included only within the supercell. In 16 tests in r²SCAN, carrying it on to 11 Å by Coulomb's law typically raised the added resistivity by about 10% (from −4 to +21%), so it's probably a little low here, unless other charges screen that pull. The rates at the lowest frequencies typically rose by half, and at most nearly threefold, while some others fell. In 56 more tests it moved the lowest resonance by over 10% in about a tenth, and at most by a factor of two.", "Scattering by the defect's spin, or by its hopping between equivalent distortions, is left out.", "Spin–orbit coupling is left out.", "In r²SCAN, the added resistivity at 1e20 per cm³ changes by 1.3% without the finest mesh of wavevectors, by relaxation times, and by 9.7% if the second neighbours' own force constants come from the strain alone.", "The pure crystal's own force constants and scattering rates were calculated once beforehand, in 280 core-hours, which the runs below leave out.", "VASP prints its BRMIX warning once in a charged cell's first, rough run, since that starts from neutral atoms' density. That one is harmless."]}, "run_times": ["r²SCAN relaxation in VASP (72 atoms): 465 s on 16 vCPUs (Intel Xeon).", "r²SCAN force constants in VASP, 2 runs (72 atoms): 1,313 to 1,336 s each on 16 vCPUs (AMD EPYC).", "the change in the force constants, and the supercell's stability, 4 runs: 1 to 2 s each on 4 vCPUs (AMD EPYC, Intel Xeon).", "r²SCAN relaxation in VASP (192 atoms): 2,663 s on 32 vCPUs (AMD EPYC).", "r²SCAN force constants in VASP, 3 runs (192 atoms): 2,155 to 7,679 s each on 32 vCPUs (AMD EPYC, Intel Xeon).", "the T-matrix, and the Boltzmann equation in phono3py, 3 runs: 211 to 309 s each on 16 vCPUs (AMD EPYC, Intel Xeon).", "the scattering's phase shifts, for any resonances, 3 runs: 63 to 76 s each on 16 vCPUs (AMD EPYC).", "HSE06 relaxation in VASP (72 atoms): 941 s on 16 vCPUs (AMD EPYC).", "HSE06 single point, with the orbitals' phases, in VASP (72 atoms): 539 s on 16 vCPUs (Intel Xeon).", "HSE06 force constants in VASP, 3 runs (72 atoms): 1,754 to 2,509 s each on 16 vCPUs (AMD EPYC, Intel Xeon).", "PBEsol relaxation in VASP (72 atoms): 120 s on 16 vCPUs (AMD EPYC).", "PBEsol force constants in VASP (72 atoms): 703 s on 16 vCPUs (AMD EPYC)."]}